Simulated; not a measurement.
{"formula": "Y6Te2S", "space_group": "C2/m", "property": "plasma frequency and Fermi velocity", "method": {"name": "r²SCAN+rVV10", "program": "The DFT code and BoltzTraP2 26.3.1", "known_error": "In our tests on 28 metals, its plasma frequencies missed the measured ones by 13% in the median and were mostly too high, most of all in the magnets Fe and FeSn, at 1.7 and 2.6 times the measured."}, "notes": ["BoltzTraP2 interpolated the bands from 239 irreducible k-points. The sums over the Fermi surface are at 300 K, without spin–orbit coupling. The plasma frequency is Drude's, unscreened. All electrons are taken to have one mean free path λ, which isn't calculated. Correlations that make electrons heavier are left out."], "structure": {"cell": {"a": 12.367, "b": 4.044, "c": 9.78, "beta": 91.17}, "sites": [["Y", "4i", 0.0588, 0, 0.2669], ["Y", "4i", 0.3633, 0, 0.0496], ["Y", "4i", 0.3625, 0, 0.4552], ["Te", "4i", 0.246, 0, 0.7532], ["S", "2a", 0, 0, 0]], "relaxed_in": "r²SCAN+rVV10", "starting_structure": "a calculated one from the Alexandria database"}, "values": {"plasma_frequency_eV": 2.36, "rms_fermi_velocity_1e5_m_per_s": 2.73, "resistivity_times_mean_free_path_1e-16_ohm_m2": 25.3, "lowest_plasma_frequency_eV": 1.55, "highest_plasma_frequency_eV": 3.08, "resistivity_times_mean_free_path_along_best_axis_1e-16_ohm_m2": 15.1, "resistivity_times_mean_free_path_along_worst_axis_1e-16_ohm_m2": 52.4}, "ground_state": {"method": "r²SCAN+rVV10", "program": "dft", "energy_above_hull_meV_per_atom": 15, "magnetic_order": "none"}, "notes_on_the_results": {"notes": ["The plasma frequency is 3.08 eV along b, 2.21 along a and 1.55 along c, with a root mean square of 2.36. On their own k-mesh, these sums have 0.78 states per eV and atom at the Fermi level.", "The resistivity times λ is 15.1 × 10⁻¹⁶ Ω m² along b, 30.0 at 6° from the normal to the bc plane and 52.4 at 6° from c, with a harmonic mean of 25.3."]}, "run_times": {"this_property": ["r²SCAN+rVV10 single point with band energies, 3 runs (9 atoms, 192 k-points): from 11 s (bands at 85 k-points) to 16 s (bands at 320 k-points) on 16 vCPUs (AMD EPYC), summing to 41 s.", "BoltzTraP2, band interpolation and Boltzmann transport, 2 runs (9 atoms, 6 bands): 3 s (85 irreducible k-points) and 4 s (239 irreducible k-points) on 4 vCPUs (AMD EPYC).", "Together these used 11 vCPU-minutes."]}}